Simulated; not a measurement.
{"step": "Ti(CH3NCH2)(N(CH3)2)2(Cp)* → Ti(N(CH3)2)2(Cp)* + CH3NCH2*", "abbreviations": {"Cp": "cyclopentadienyl, C5H5"}, "face": "C49-TiSi₂(021)", "about": "Part of a network of reactions for the thermal atomic layer deposition of TiSi2 on itself. The slab was cut from the crystal at rev-vdW-DF2's lattice (a = 3.537, b = 13.585, c = 3.572 Å), and is 8.6 Å thick, with its lowest 56% of atoms held and Si outermost. In rev-vdW-DF2 it had the lowest surface energy, by only 0.1%, of 34 endings of 9 low-index faces that aren't polar, each in its smallest cell, at chemical potentials midway between those of the film's equilibria with its two neighbouring solids. In rev-vdW-DF2's tests of this slab with Cl, CO and an adatom, a finer k-mesh than the energies' moved an energy of adsorption by up to 0.010 eV (0.7%), a wider cell (where the site was the same) by 0.01 eV (0.8%), and more held layers by 0.04 eV (3.3%), where the percentages are of those energies' mean size. By rev-vdW-DF2's static energies this ending would take up more Si even at the film's Si-poor limit, so a lone fragment here binds to a face that would probably be partly covered. The solid TiSi2 of a cycle's reactions is the usual form, against which this one's static energy is -0.015 eV an atom in rev-vdW-DF2. The film is taken to be this form of the crystal, though it may grow in another, or be amorphous.", "method": "Plane-wave PAW DFT in our DFT code. rev-vdW-DF2 made the structures and vibrations, from starts that learned potentials proposed, and r²SCAN+rVV10, optB88-vdW and RPBE are single points on those structures. optB88-vdW is close kin to rev-vdW-DF2, so their agreement shows little, and RPBE has no dispersion, so it binds large fragments too weakly. A star marks what is adsorbed. Each fragment is alone in its cell on a clean face, where a film that grows is crowded and rough. Energies are electronic, with no zero-point energy unless they say so. The slab is Ti42Si84, with its lowest 70 atoms held, in a cell of 1.90 nm² by 27.5 Å, with a dipole correction. Its k-mesh is 2×2 shifted for structures and 2×2 shifted for energies, which are extrapolated from a Gaussian smearing of 0.2 eV. Each energy had a search for lower electronic states. rev-vdW-DF2's also tested for a magnet, and the other methods have spin only where it found one. Wavenumbers are with the slab held still, so by the reduced mass the stretch of a bond to one of its atoms is too low, by up to about half where that atom is much the lighter. Reactants and products are each at their lowest found, and apart, from runs that aren't among those timed here. Atoms count as bonded within 1.22 times the sum of their covalent radii plus 0.1 Å, and hollows of different stacking aren't told apart.", "search": "The learned potential PET-MAD began 18 scans and 40 guesses with the bonds half made, and refined the lowest, which it also tried at 24 other places. Another learned potential climbed from 32 copies of the lowest tops. DFT tried 3 of the lowest paths, and a lower one may exist. Moves between sites and conformers are taken to be faster than the step. One calculator jumped between all these structures, which is the likely cause of any warning on its trajectory's energy.", "known_errors": ["Against 15 barriers of small molecules on Ru, Rh, Ir and NiAl, derived from measurements (three are those of functionals that match molecular beams, one of them RPBE), the mean absolute error was 0.41 eV (46% of the mean size) in rev-vdW-DF2, 0.50 (55%) in r²SCAN+rVV10, 0.35 (39%) in optB88-vdW and 0.16 (18%) in RPBE. On average rev-vdW-DF2 put the 7 from the gas 0.56 eV (77%) too low, the 5 splittings on the surface 0.29 eV (31%) too low and the 3 recombinations 0.28 eV (22%) too high. In rev-vdW-DF2, 29 differences between them of over 0.2 eV (0.87 on average) were 58% off, and 86% had the right sign. So rev-vdW-DF2 missed our pass mark (0.2 eV and 25%, with differences under 50% off and 85% right in sign). RPBE met it. Trends between faces are barely tested. No measured case had a halogen, a precursor or a large ligand, or was on Mo or a silicide.", "In all 26 whole reactions that were checked against tabulated enthalpies (of metal halides, carbonyls and RuO₄), all four methods put the way from the gaseous precursor to the film too far uphill, by a mean 1.6 to 1.9 eV a molecule (47% to 57% of the mean size). Their spread doesn't show this error, and how it's shared among the steps is unknown.", "A random 162 steps were searched again on PET-MAD alone, about three times as hard and from another seed. In rev-vdW-DF2 its top was over 0.1 eV lower (about 14% of a typical barrier) in 24, and that much higher in 11. Only 10 of the lower ones were converged saddles that lead to the products, and those were at most 0.5 eV lower.", "As a test of the program alone, VASP made r²SCAN+rVV10 single points on the same structures for 1099 steps of smaller fragments without spin. Its barriers differed from our DFT code's by a mean 0.004 eV (0.6% of their mean size), and by at most 0.03."], "outcome": "The top is a saddle that was converged on DFT's forces, with a negative curvature along its mode. DFT relaxations from its two sides gave the structures before and after it. Those could stop at 0.05 eV/Å, so either may be a shelf and no true minimum.", "top_above_the_reactants_eV": {"rev-vdW-DF2": 0.98, "r²SCAN+rVV10": 0.79, "optB88-vdW": 1.02, "RPBE": 1.25, "range": "0.46 eV, 46% of their mean size (0.23 eV without RPBE)"}, "reaction_energy_eV": {"rev-vdW-DF2": -0.91, "r²SCAN+rVV10": -1.0, "optB88-vdW": -0.74, "RPBE": -0.28, "range": "0.72 eV, 98% of their mean size (0.26 eV without RPBE)", "signs": "agree"}, "rates": {"about": "By transition-state theory, at kT/h over the highest in free energy of the top and the two sides, with no tunnelling, diffusion or count of equivalent paths. Where two fragments meet, a constant is per site, and is to be multiplied by both coverages. The adsorbate's atoms vibrate harmonically on a rigid slab, with imaginary modes and those under 50 cm⁻¹ raised to that, which understates the entropy of what is loosely bound.", "°C": [200, 300, 400], "forward": {"rev-vdW-DF2_zero_point_change_to_the_top_eV": 0.0, "rev-vdW-DF2_prefactor_over_the_top_at_300_°C_per_s": "1.5e+12", "log10_rate_constant_per_s": {"rev-vdW-DF2": [1.7, 3.6, 4.9], "r²SCAN+rVV10": [3.7, 5.2, 6.2], "optB88-vdW": [1.2, 3.2, 4.5], "RPBE": [-1.1, 1.2, 2.9], "range": [4.8, 4.0, 3.3], "range_without_RPBE": [2.5, 2.0, 1.7]}}, "backward": {"rev-vdW-DF2_zero_point_change_to_the_top_eV": -0.03, "rev-vdW-DF2_prefactor_over_the_top_at_300_°C_per_s": "4.9e+12", "log10_rate_constant_per_s": {"rev-vdW-DF2": [-7.1, -3.6, -1.2], "r²SCAN+rVV10": [-6.1, -2.8, -0.4], "optB88-vdW": [-5.8, -2.5, -0.2], "RPBE": [-3.3, -0.5, 1.5], "range": [3.8, 3.1, 2.7], "range_without_RPBE": [1.3, 1.1, 1.0]}}}, "in_rev-vdW-DF2": {"apart": {"Ti(CH3NCH2)(N(CH3)2)2(Cp)*": "C to 1 Si; H to 1 Ti; N to 1 Si", "Ti(N(CH3)2)2(Cp)*": "Ti to 4 Si and 1 Ti; N to 1 Si (×2)", "CH3NCH2*": "C to 1 Si; N to 1 Si and 1 Ti"}, "along_the_path": {"before": {"eV_against_the_top_on_the_structures_mesh": -0.48, "parting_Ti1–N5_Å": 2.24, "bonded": "C to 1 Si; N to 1 Si (×3)"}, "top": {"eV_against_the_top_on_the_structures_mesh": 0.0, "parting_Ti1–N5_Å": 3.39, "bonded": "Ti to 2 Si; C to 1 Si; N to 1 Si (×3)"}, "after": {"eV_against_the_top_on_the_structures_mesh": -0.36, "parting_Ti1–N5_Å": 4.29, "bonded": "Ti to 2 Si; C to 1 Si; N to 1 Si and 1 Ti; N to 1 Si (×2)"}}, "at_the_top": {"bonds_to_the_slab_Å": {"Ti1–Si(s)": [3.06, 3.13], "C2–Si(s)": [1.96], "N5–Si(s)": [1.83], "N14–Si(s)": [1.95], "N23–Si(s)": [1.96]}, "own_bonds_Å": {"C2–N5": 1.48, "N5–C6": 1.47, "Ti1–N14": 2.18, "C10–N14": 1.49, "N14–C15": 1.48, "Ti1–N23": 2.15, "C19–N23": 1.48, "N23–C24": 1.48, "Ti1–C28": 2.43, "Ti1–C30": 2.43, "C28–C30": 1.41, "Ti1–C32": 2.42, "C30–C32": 1.42, "Ti1–C34": 2.4, "C32–C34": 1.41, "Ti1–C36": 2.4, "C28–C36": 1.42, "C34–C36": 1.42}, "bader_charge_e": -1.71, "bader_charges_e": {"Ti1": 1.55, "C2": -0.33, "N5": -1.36, "C6": 0.3, "C10": 0.28, "N14": -1.33, "C15": 0.28, "C19": 0.27, "N23": -1.33, "C24": 0.3, "C28": -0.12, "C30": -0.12, "C32": -0.14, "C34": -0.15, "C36": -0.15}, "work_function_eV": {"clean": 4.95, "with_it": 3.67}, "moment_of_the_cell_μB": 1.05, "largest_move_of_a_slab_atom_Å": 0.32, "wavenumbers_cm-1": "121i 56 58 66 83 88 115 141 161 171 180 190 195 212 214 225 231 248 255 256 271 279 292 296 306 315 326 350 378 418 435 446 474 480 582 590 611 658 794 800 805 833 834 867 872 873 889 896 996 1002 1009 1028 1056 1060 1060 1065 1069 1075 1084 1088 1105 1116 1117 1121 1141 1188 1192 1232 1255 1369 1375 1377 1378 1382 1394 1402 1404 1408 1414 1419 1422 1427 1432 1434 1438 1445 1447 1451 1458 2545 2879 2882 2898 2909 2911 2951 2960 2961 2965 2970 2978 2989 3010 3012 3015 3045 3139 3150 3162 3163 3180", "structure_Å": "Ti1 0.00 0.00 2.43; C2 -1.16 -3.12 1.05; H3 -1.60 -4.17 0.98; H4 -0.59 -3.16 2.00; N5 -2.27 -2.15 1.12; C6 -3.34 -2.49 2.07; H7 -4.17 -1.78 1.94; H8 -3.72 -3.51 1.91; H9 -2.99 -2.43 3.11; C10 -0.71 3.09 2.63; H11 0.29 3.33 2.26; H12 -1.39 3.90 2.31; H13 -0.70 3.06 3.73; N14 -1.19 1.79 2.08; C15 -2.61 1.64 2.46; H16 -2.72 1.69 3.55; H17 -3.01 0.68 2.09; H18 -3.21 2.44 2.01; C19 2.59 1.60 2.44; H20 2.00 2.37 1.92; H21 2.53 1.76 3.53; H22 3.64 1.73 2.12; N23 2.11 0.25 2.09; C24 3.08 -0.73 2.63; H25 3.15 -0.63 3.72; H26 4.08 -0.53 2.20; H27 2.80 -1.75 2.36; C28 -0.58 0.50 4.74; H29 -0.88 1.50 5.03; C30 0.73 -0.01 4.75; H31 1.62 0.53 5.06; C32 0.68 -1.36 4.31; H33 1.51 -2.05 4.23; C34 -0.67 -1.67 4.02; H35 -1.04 -2.65 3.74; C36 -1.45 -0.52 4.27; H37 -2.52 -0.45 4.16; Si(s) 2.02 0.11 0.14; Si(s) -0.96 1.90 0.14; Si(s) 0.11 -2.69 -0.38; Si(s) -2.52 -1.02 -0.30"}}, "notes": ["Whatever has over nine atoms other than H is in a wider cell than the rest. Each energy is taken against its own cell's clean slab."], "run_times": ["a search for a fragment's poses with the learned potential PET-MAD (163 atoms): 2,267 s on 16 vCPUs (Intel Xeon).", "a search for a step's saddles with the learned potential PET-MAD (163 atoms): 2,731 s on 16 vCPUs (AMD EPYC).", "rev-vdW-DF2 search for a saddle and its ends in our DFT code, with the learned potential PET-MAD choosing the steps, 2 runs (163 atoms): 1,907 to 3,438 s each on 16 vCPUs (AMD EPYC).", "rev-vdW-DF2 relaxation of a slab in our DFT code (126 atoms): 64 s on 16 vCPUs (AMD EPYC).", "rev-vdW-DF2 single point on a slab in our DFT code, with a search for lower electronic states, 3 runs (126 to 163 atoms): 142 to 324 s each on 16 vCPUs (AMD EPYC, Intel Xeon).", "r²SCAN+rVV10 single point on a slab in our DFT code, with a search for lower electronic states, 2 runs (126 to 163 atoms): 318 to 966 s each on 16 vCPUs (Intel Xeon).", "optB88-vdW single point on a slab in our DFT code, with a search for lower electronic states, 2 runs (126 to 163 atoms): 140 to 292 s each on 16 vCPUs (AMD EPYC, Intel Xeon).", "RPBE single point on a slab in our DFT code, with a search for lower electronic states, 2 runs (126 to 163 atoms): 38 to 169 s each on 16 vCPUs (AMD EPYC).", "searches for saddles and their ends with a learned potential, and not DFT (163 atoms): 36 s on one shared H100.", "rev-vdW-DF2 force constants of an adsorbate by finite differences in our DFT code, 7 runs (163 atoms): 1,734 to 6,069 s each on 16 vCPUs (AMD EPYC, Intel Xeon)."]}